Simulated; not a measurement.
{"formula": "CoMn2O6", "space_group": "C2/m", "property": "electronic permittivity and Born charges", "method": {"name": "HSE06 perturbation theory, with the ions held, on the structure from r²SCAN+U+rVV10 (U = 2.3 eV on Co and 1.7 eV on Mn), in its magnetic order", "program": "dft", "known_error": "In our tests of HSE06 on 15 magnetic insulators, beside four in which it gave no value or didn't finish, the electronic permittivity was typically 6% from the measured one, and no crystal's mean error was much over 10%, except in two compounds of Eu, whose values were 20 and 51% too high, but no tested crystal was made of layers or chains."}, "notes": ["The indices and the reflectance, at normal incidence, hold well below the gap and above the vibrations, and the polarisability is by Clausius and Mossotti's relation. A single permittivity is a mean over directions, and the single index and the reflectance follow from the mean electronic permittivity. The principal indices are listed lowest first, and the birefringence is their spread.", "Tensors have x along a and y in the plane of a and b, and a Born tensor is that of the atom at its site's listed position, with a row for each direction of the field. An element's sites are numbered in the structure's order.", "The structure's stability wasn't tested in HSE06.", "The remaining notes are on the crystal's structure and ground state.", "In our tests on oxides, the gap in r²SCAN with a U missed measured ones by 0.5 eV on average, and was about as often too wide as too narrow.", "r²SCAN+U+rVV10 can choose the wrong magnetic order, or give one to a crystal that really has none."], "caution": "Some of these results are doubtful; see the notes after them.", "values": {"electronic_permittivity": 7.01, "refractive_index": 2.65, "principal_refractive_indices": [1.757, 2.981, 3.01], "birefringence": 1.253, "reflectance_below_the_gap": 0.204, "electronic_polarisability_Å3_per_formula_unit": 14.7, "electronic_permittivity_tensor": [[5.78, 0, 2.89], [0, 9.06, 0], [2.89, 0, 6.2]], "born_charges_e": [{"site": "Co", "mean": 3.7, "tensor": [[2.85, 0, 1.65], [0, 5.42, 0], [1.8, 0, 2.82]]}, {"site": "Mn", "mean": 4.54, "tensor": [[3.61, 0, 2.54], [0, 5.9, 0], [2.48, 0, 4.12]]}, {"site": "O1", "mean": -2.09, "tensor": [[-1.69, 0, -1.17], [0, -2.7, 0], [-1.09, 0, -1.88]]}, {"site": "O2", "mean": -2.3, "tensor": [[-1.83, 0, -1.27], [0, -2.99, 0], [-1.23, 0, -2.06]]}, {"site": "O3", "mean": -2.01, "tensor": [[-1.52, 0, -0.92], [0, -2.92, 0], [-1.06, 0, -1.59]]}]}, "structure": {"cell": {"a": 12.002, "b": 2.852, "c": 5.5, "beta": 100.34}, "sites": [["Co", "2a", 0, 0, 0], ["Mn", "4i", 0.3341, 0, 0.6689], ["O", "4i", 0.1577, 0, 0.1003], ["O", "4i", 0.1737, 0, 0.5622], ["O", "4i", 0.4931, 0, 0.774]], "relaxed_in": "r²SCAN+U+rVV10 (U = 2.3 eV on Co and 1.7 eV on Mn)", "starting_structure": "a calculated one from the Alexandria database"}, "ground_state": {"method": "r²SCAN+U+rVV10", "program": "dft", "energy_above_hull_meV_per_atom": 120, "magnetic_order": "ferromagnetic", "kind_of_order_is_decided_in_this_method": false}, "notes_on_the_results": {"notes": ["Light that passes straight through the layers has indices of 2.981 and 3.010, which differ by 0.028.", "Where the gap without exact exchange is narrow or closed, as it is here, HSE06's electronic permittivity can be far off.", "The remaining notes are on the crystal's structure and ground state.", "The magnetic order is undecided, since the lowest states are too close to rank with confidence.", "The gap depends on the order: in r²SCAN+U+rVV10 and on the same k-points, another state, with opposed spins and no net moment, has a gap that is 0.30 eV wider."]}, "run_times": {"this_property": ["HSE06 single point (9 atoms, 48 k-points, spin-polarised): 85 s on 16 vCPUs (Intel Xeon).", "HSE06 DFPT permittivity and Born charges with their ground state (9 atoms, 48 k-points, further k-points of its own for the field's response, spin-polarised): 3.2 min on 16 vCPUs (Intel Xeon).", "Together these used 75 vCPU-minutes."]}}